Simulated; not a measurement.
{"formula": "InAlMoO6", "space_group": "P4_2nm", "property": "orbital make-up of the electronic states", "method": {"name": "r²SCAN, with Löwdin's projections of the states", "program": "our DFT code", "known_error": "In our tests on 61 crystals, our DFT code and VASP agreed within 0.05 eV on a centre and 1 point on a share nine times in ten, but another choice of orbitals often changes a share by 10 to 60% of itself, and typically moves a centre by 0.1 eV, or by 0.3 for an early metal's d and 0.7 for a metal's p."}, "notes": ["Our DFT code projects the states on free atoms' orbitals, made orthogonal by Löwdin's method, and our own script averages over energy, so counts and shares are approximate.", "A shell's centre is the mean energy of the middle 80% of its filled states, over all its element's atoms, and its marks are the means around their 10% and 90% points. Its count includes its share of the bonds, so a formally empty shell has one too.", "What a shell has below the lowest energy that is counted, as in the 2s bands of N, O and F, is left out, so its count can be short.", "Energies are from the valence-band top, and states are counted down to −12 eV, or −17 for In 5s. A shell may have gaps between its marks, so its centre is a mean and needn't be a level. Weight in a distant band can pull a mark far out, and the centre too.", "The shares of the highest filled and the lowest empty state are means over any states that are degenerate with them. Those within 0.3 eV can differ, since a flatter band nearby can outweigh that state.", "The rest of the states lies in shells that aren't named, such as most elements' outer s, or in no orbital, as between the atoms. Most metals' empty p shells aren't projected on, so their neighbours' counts and shares take in part of that weight.", "These states are calculated without spin–orbit coupling, which would split In 5p.", "The remaining notes are on the crystal's structure and ground state.", "The gap in r²SCAN is typically 20 to 30% too narrow, by our tests."], "structure": {"cell": {"a": 4.645, "c": 9.054}, "sites": [["In", "2a", 0, 0, 0], ["Al", "2a", 0, 0, 0.33], ["Mo", "2a", 0, 0, 0.6676], ["O", "4c", 0.1791, 0.1791, 0.4946], ["O", "4c", 0.2074, 0.2074, 0.1806], ["O", "4c", 0.2108, 0.2108, 0.8076]], "relaxed_in": "r²SCAN", "starting_structure": "a calculated one from the Alexandria database"}, "values": {"filled_shells": {"In 5s": {"electrons_per_atom": 0.5, "centre_eV": -5.6, "lower_mark_eV": -7.0, "upper_mark_eV": -2.6}, "In 5p": {"electrons_per_atom": 0.7, "centre_eV": -3.98, "lower_mark_eV": -6.1, "upper_mark_eV": -1.8}, "Al 3p": {"electrons_per_atom": 0.6, "centre_eV": -4.42, "lower_mark_eV": -6.2, "upper_mark_eV": -2.2}, "Mo 4d": {"electrons_per_atom": 3.3, "centre_eV": -4.81, "lower_mark_eV": -6.6, "upper_mark_eV": -2.5}, "O 2p": {"electrons_per_atom": 4.9, "centre_eV": -2.92, "lower_mark_eV": -5.8, "upper_mark_eV": -0.9}}, "shares_within_0.3_eV_of_the_valence_band_top_percent": {"O 2p": 99, "the rest": 1}, "shares_within_0.3_eV_of_the_conduction_band_bottom_percent": {"Mo 4d": 66, "O 2p": 17, "In 5s": 10, "In 5p": 1, "Al 3p": 1, "the rest": 4}, "shares_of_the_highest_filled_state_percent": {"O 2p": 100}, "shares_of_the_lowest_empty_state_percent": {"Mo 4d": 67, "O 2p": 13, "In 5s": 13, "In 5p": 1, "the rest": 6}}, "ground_state": {"method": "r²SCAN", "program": "our DFT code", "energy_above_hull_meV_per_atom": 84, "magnetic_order": "none"}, "run_times": {"this_property": ["Our DFT code, r²SCAN single point with density of states (18 atoms, 108 k-points, 864-point k-mesh for the density of states): 23 s on 16 vCPUs (AMD EPYC)."]}}